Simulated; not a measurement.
{"material": "amorphous Si₇₅La₁₁Ba₈K₆ oxide", "nominal_atomic_percent": {"Ba": 2.88, "K": 2.16, "La": 3.96, "O": 63.96, "Si": 27.03}, "how_its_cells_were_made": "The learned potential PET-MAD-S 1.6 cooled 6 melts of about 100 atoms (starting temperature 3900 to 4500 K) at 85 to 99 K/ps, with its pressure corrected to DFT's, to 45% of their starting temperature, and then to 300 K in a few ps. VASP, in r²SCAN+rVV10 without spin, then relaxed each glass's atoms and volume at 0 K. Springs kept the hot anions from pairing. So fast a quench leaves more disorder than a real glass has, and the composition may really crystallise or unmix.", "cell": "Number 4 of 6. One cell's values scatter about the glass's.", "atoms_in_the_cell": {"Ba": 3, "K": 2, "La": 4, "O": 64, "Si": 27}, "structure": {"method": "A learned potential's quench, last relaxed in r²SCAN+rVV10 by our DFT code.", "cubic_cell_side_angstrom": 11.377, "positions_angstrom": {"Ba": [[1.65, 8.77, 4.46], [2.96, 8.41, 10.32], [7.65, 8.54, 10.49]], "K": [[6.85, 4.94, 1.22], [2.86, 1.76, 2.38]], "La": [[2.34, 3.39, 5.8], [8.79, 9.88, 2.48], [5.13, 9.79, 2.45], [4.25, 0.4, 8.55]], "O": [[2.27, 10.54, 8.74], [9.85, 2.45, 2.9], [5.96, 0.48, 4.77], [7.98, 0.99, 9.65], [1.79, 10.85, 2.82], [5.36, 2.24, 9.21], [10.83, 6.1, 3.8], [6.76, 2.22, 0.34], [5.97, 5.06, 3.73], [0.42, 2.25, 1.16], [2.83, 2.3, 8.85], [9.14, 4.2, 4.64], [11.02, 3.12, 7.99], [3.68, 6.56, 8.1], [0.07, 4.82, 1.55], [4.98, 0.51, 1.45], [10.72, 5.52, 9.02], [3.74, 0.87, 6.23], [3.48, 8.22, 1.65], [2.4, 3.8, 0.76], [9.93, 7.66, 7.85], [9.33, 2.09, 0.27], [6.0, 2.67, 2.7], [0.09, 8.63, 9.81], [11.2, 11.18, 9.56], [9.51, 0.96, 7.49], [1.81, 6.4, 2.69], [7.73, 10.36, 8.05], [6.27, 3.04, 5.33], [0.4, 3.7, 10.44], [5.36, 10.31, 6.74], [3.92, 3.4, 4.22], [0.87, 10.12, 0.4], [8.63, 6.76, 5.17], [4.04, 6.82, 3.77], [4.23, 4.07, 7.6], [7.92, 3.6, 9.81], [2.29, 5.76, 5.96], [10.78, 2.28, 5.52], [0.16, 9.72, 7.39], [6.07, 5.48, 8.68], [8.4, 5.39, 7.91], [10.56, 5.57, 6.38], [7.83, 6.1, 10.5], [2.27, 6.14, 10.83], [6.98, 1.27, 7.11], [9.62, 9.83, 11.36], [8.39, 1.61, 4.88], [1.27, 7.43, 7.83], [4.17, 4.31, 10.31], [4.09, 5.65, 1.31], [1.66, 4.77, 8.24], [7.04, 8.2, 6.83], [5.57, 9.21, 9.0], [6.94, 8.88, 1.53], [11.13, 9.21, 2.72], [7.48, 0.42, 2.21], [3.99, 10.08, 4.53], [5.28, 5.97, 6.09], [1.12, 4.01, 3.89], [6.35, 7.65, 4.38], [10.61, 0.18, 1.89], [8.27, 9.38, 4.71], [0.73, 0.87, 7.26]], "Si": [[5.39, 6.35, 4.53], [7.99, 2.24, 10.69], [11.03, 9.99, 10.69], [10.79, 1.81, 7.09], [4.9, 5.55, 7.6], [8.07, 0.57, 8.1], [0.51, 10.43, 2.0], [2.2, 6.14, 7.49], [6.91, 1.58, 5.51], [11.36, 8.33, 8.22], [9.56, 2.65, 4.46], [4.12, 3.23, 9.08], [7.65, 8.07, 5.3], [7.55, 5.12, 9.3], [9.85, 6.03, 7.77], [3.21, 5.02, 0.03], [4.65, 11.15, 5.5], [0.81, 10.97, 8.27], [6.32, 1.38, 1.69], [6.4, 9.45, 7.64], [9.78, 5.66, 4.95], [0.31, 4.24, 8.96], [10.31, 1.73, 1.52], [3.35, 6.75, 2.28], [0.66, 5.26, 3.03], [0.79, 3.72, 0.61], [5.49, 3.51, 3.99]]}}, "density": {"method": "The volume that VASP's r²SCAN+rVV10 gave after the learned potential's quench.", "known_error": "It was 4% from the measured density (root mean square) in 45 oxide glasses and dense films.", "g_per_cm3": 3.19}, "thermal_conductivity": {"method": "Calculated by the harmonic theory of Allen and Feldman, in r²SCAN+rVV10 without spin, by our plane-wave PAW DFT code. That relaxed the cell's atoms again at its volume, to 0.003 eV/Å, and found its force constants by perturbation theory, at 500 eV and Γ. They were interpolated to 4×4×4 wavevectors, with the long-ranged forces of the Born charges. A mode's diffusivity sums its couplings to the others by the heat flux, and we gave that sum's delta function a Gaussian's standard deviation of 1.4 meV, which is four spacings of the lower half of the modes. The modes have Bose–Einstein statistics, and the structure is frozen at every temperature. Anharmonicity, the long free paths of sound waves, any electrons' heat and a film's interfaces are left out.", "known_error": "It usually reads low, and it failed its check on films. For about 55 bulk oxide glasses at room temperature, it gave a median 0.8 of the measured value, and 0.65 to 1.1 for eight in ten. About a quarter of those were measured as diffusivities, which we multiplied by our own heat capacities. For 19 oxide and nitride films the median was 0.8 too, but that range was 0.5 to 1.6, and it predicted the changes between one laboratory's films no better than assuming none. In–Zn and In–Ga–Zn oxides read 0.45 to 0.75, and no oxide of Hf or Zr could be checked. Other temperatures are nearly unchecked, and the cold values can be much lower still, as Si₃N₄'s was at 100 K.", "cautions": ["Some of these results are doubtful; see the notes after them."], "at_300_k_w_per_m_k": 0.707, "along_x_y_and_z_at_300_k_w_per_m_k": [0.64, 0.67, 0.813], "by_temperature_w_per_m_k": {"100 K": 0.363, "150 K": 0.495, "200 K": 0.588, "250 K": 0.656, "300 K": 0.707, "400 K": 0.778, "500 K": 0.823, "600 K": 0.852}, "notes_on_the_results": {"cautions": ["In this cell, some interpolated modes away from Γ are imaginary, and are left out."]}}, "dielectric_response": {"method": "Perturbation theory in r²SCAN+rVV10 by our DFT code, on a shifted 2×2×2 mesh, with the ions' part from the harmonic modes at Γ. One soft mode can dominate that part in a cell.", "known_error": "These weren't themselves checked against measurements. In 356 oxide cells both constants were a median 2% above those of a method in VASP, whose static constant erred by about 25% against measured oxides. That one was 1.6 to 1.8 times too high for five of nine films with much La or Zr, and only 0.4 to 0.6 of the four highest measured constants, those of Nb₂O₅, SrTa₂O₆, LaLuO₃ and a bismuth borate.", "electronic_dielectric_constant": 2.55, "static_dielectric_constant": 8.02, "mean_born_charges_e": {"Ba": 2.6, "K": 1.21, "La": 3.7, "O": -1.76, "Si": 3.24}}, "run_times": ["r²SCAN+rVV10 relaxation, perturbation theory with a field and Allen–Feldman sums in our DFT code (100 atoms): 513 s on 16 vCPUs (AMD EPYC)."]}